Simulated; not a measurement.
{"formula": "CaMoSbO6", "space_group": "C2/c", "property": "infrared spectrum", "method": {"name": "r²SCAN+U (U = 2.7 eV on Mo), from the harmonic vibrations at Γ and the Born charges, with those charges from Berry phases, and with the electronic permittivity in HSE06", "program": "dft", "known_error": "In our tests of r²SCAN on 200 measured infrared and Raman lines of 41 crystals, half of the frequencies were within 1.6% and nine in ten within 7%, soft ones worst, but no intensity was compared with a measurement; none of those tests was on a magnet."}, "notes": ["In our tests HSE06's electronic permittivity was 5% below the measured one in MnO, and 7 to 25% below PBEsol+U's in four oxides.", "By symmetry, the optical modes are 11Ag + 13Bg, seen in Raman spectra alone; and 13Au + 14Bu, seen in infrared spectra alone.", "Only a few kinds of bond are examined in naming a mode's motion, so it may also stretch others.", "The lines are at their harmonic, transverse frequencies. Stability away from Γ wasn't calculated. Intensities are areas, averaged over directions and for a mole of the formula as it's written. A relative one has the largest as 100, and is null where symmetry forbids the line. Brackets give the direction of the field that is absorbed. Only the main shares of the kinetic energy are given.", "The values leave out spin–orbit coupling.", "The remaining notes are on the crystal's structure and ground state.", "The gap in r²SCAN+U may be too narrow, but a U on Mo or W can also open a gap in a crystal that is really a metal.", "r²SCAN+U can choose the wrong magnetic order, or give one to a crystal that really has none.", "A U can give moments to a compound with one d electron that really has none, as it does the metal SrVO₃, and VO₂, whose ions really pair.", "With a U, an order of the d orbitals can distort a crystal far more than it really does."], "caution": "Some of these results are doubtful; see the notes after them.", "values": {"infrared_active_lines": 27, "strongest_line_cm-1": 417, "its_intensity_km_per_mol": 1291, "total_intensity_km_per_mol": 8191, "highest_polar_longitudinal_frequency_cm-1": 761, "lines": [{"frequency_cm-1": 69, "symmetry": "Ag", "relative_intensity": null, "raman_active": true, "kinetic_energy": "Sb 41%, Mo 30%, O 28%"}, {"frequency_cm-1": 72, "symmetry": "Bg", "relative_intensity": null, "raman_active": true, "kinetic_energy": "Sb 41%, Mo 31%, O 29%"}, {"frequency_cm-1": 95, "symmetry": "Bu (⊥ b)", "relative_intensity": 10, "raman_active": false, "kinetic_energy": "Sb 39%, Mo 39%"}, {"frequency_cm-1": 103, "symmetry": "Bg", "relative_intensity": null, "raman_active": true, "kinetic_energy": "Sb 63%, Mo 29%"}, {"frequency_cm-1": 104, "symmetry": "Bg", "relative_intensity": null, "raman_active": true, "kinetic_energy": "Mo 50%, O 29%, Sb 21%"}, {"frequency_cm-1": 158, "symmetry": "Bu (⊥ b)", "relative_intensity": 5, "raman_active": false, "kinetic_energy": "Ca 82%"}, {"frequency_cm-1": 164, "symmetry": "Au (∥ b)", "relative_intensity": 0, "raman_active": false, "kinetic_energy": "Ca 86%"}, {"frequency_cm-1": 174, "symmetry": "Au (∥ b)", "relative_intensity": 16, "raman_active": false, "kinetic_energy": "Ca 65%, O 30%"}, {"frequency_cm-1": 185, "symmetry": "Bu (⊥ b)", "relative_intensity": 14, "raman_active": false, "kinetic_energy": "Ca 60%, O 39%"}, {"frequency_cm-1": 193, "symmetry": "Bu (⊥ b)", "relative_intensity": 13, "raman_active": false, "kinetic_energy": "Ca 76%, O 16%"}, {"frequency_cm-1": 196, "symmetry": "Bu (⊥ b)", "relative_intensity": 3, "raman_active": false, "kinetic_energy": "O 78%"}, {"frequency_cm-1": 198, "symmetry": "Au (∥ b)", "relative_intensity": 0, "raman_active": false, "kinetic_energy": "O 63%, Ca 33%"}, {"frequency_cm-1": 223, "symmetry": "Ag", "relative_intensity": null, "raman_active": true, "kinetic_energy": "O 99%"}, {"frequency_cm-1": 224, "symmetry": "Bg", "relative_intensity": null, "raman_active": true, "kinetic_energy": "O 88%"}, {"frequency_cm-1": 258, "symmetry": "Bu (⊥ b)", "relative_intensity": 11, "raman_active": false, "kinetic_energy": "O 61%, Ca 27%"}, {"frequency_cm-1": 259, "symmetry": "Au (∥ b)", "relative_intensity": 0, "raman_active": false, "kinetic_energy": "Ca 94%"}, {"frequency_cm-1": 266, "symmetry": "Bg", "relative_intensity": null, "raman_active": true, "kinetic_energy": "O 93%"}, {"frequency_cm-1": 267, "symmetry": "Au (∥ b)", "relative_intensity": 34, "raman_active": false, "kinetic_energy": "O 84%"}, {"frequency_cm-1": 280, "symmetry": "Bu (⊥ b)", "relative_intensity": 59, "raman_active": false, "kinetic_energy": "O 78%"}, {"frequency_cm-1": 284, "symmetry": "Ag", "relative_intensity": null, "raman_active": true, "kinetic_energy": "O 54%, Mo 39%"}, {"frequency_cm-1": 296, "symmetry": "Au (∥ b)", "relative_intensity": 26, "raman_active": false, "kinetic_energy": "Sb 43%, O 38%, Mo 15%"}, {"frequency_cm-1": 296, "symmetry": "Bg", "relative_intensity": null, "raman_active": true, "kinetic_energy": "O 83%"}, {"frequency_cm-1": 300, "symmetry": "Ag", "relative_intensity": null, "raman_active": true, "kinetic_energy": "O 50%, Sb 41%"}, {"frequency_cm-1": 312, "symmetry": "Bu (⊥ b)", "relative_intensity": 1, "raman_active": false, "kinetic_energy": "Mo 41%, Sb 41%"}, {"frequency_cm-1": 312, "symmetry": "Au (∥ b)", "relative_intensity": 18, "raman_active": false, "kinetic_energy": "O 72%, Mo 24%"}, {"frequency_cm-1": 314, "symmetry": "Bg", "relative_intensity": null, "raman_active": true, "kinetic_energy": "Mo 42%, Sb 38%, O 21%"}, {"frequency_cm-1": 327, "symmetry": "Ag", "relative_intensity": null, "raman_active": true, "kinetic_energy": "O 93%"}, {"frequency_cm-1": 417, "symmetry": "Au (∥ b)", "relative_intensity": 100, "raman_active": false, "kinetic_energy": "O 92%", "motion": "stretches Mo–O"}, {"frequency_cm-1": 434, "symmetry": "Ag", "relative_intensity": null, "raman_active": true, "kinetic_energy": "O 95%", "motion": "stretches Mo–O"}, {"frequency_cm-1": 459, "symmetry": "Bu (⊥ b)", "relative_intensity": 57, "raman_active": false, "kinetic_energy": "O 95%", "motion": "stretches Sb–O and Mo–O"}, {"frequency_cm-1": 464, "symmetry": "Bg", "relative_intensity": null, "raman_active": true, "kinetic_energy": "O 98%", "motion": "stretches Sb–O"}, {"frequency_cm-1": 497, "symmetry": "Bu (⊥ b)", "relative_intensity": 16, "raman_active": false, "kinetic_energy": "O 95%", "motion": "stretches Mo–O"}, {"frequency_cm-1": 505, "symmetry": "Au (∥ b)", "relative_intensity": 20, "raman_active": false, "kinetic_energy": "O 94%", "motion": "stretches Sb–O"}, {"frequency_cm-1": 507, "symmetry": "Ag", "relative_intensity": null, "raman_active": true, "kinetic_energy": "O 96%", "motion": "stretches Sb–O"}, {"frequency_cm-1": 514, "symmetry": "Bg", "relative_intensity": null, "raman_active": true, "kinetic_energy": "O 99%", "motion": "stretches Mo–O"}, {"frequency_cm-1": 523, "symmetry": "Bu (⊥ b)", "relative_intensity": 92, "raman_active": false, "kinetic_energy": "O 90%", "motion": "stretches Sb–O and Mo–O"}, {"frequency_cm-1": 525, "symmetry": "Bg", "relative_intensity": null, "raman_active": true, "kinetic_energy": "O 95%", "motion": "stretches Sb–O"}, {"frequency_cm-1": 531, "symmetry": "Au (∥ b)", "relative_intensity": 40, "raman_active": false, "kinetic_energy": "O 92%", "motion": "stretches Mo–O"}, {"frequency_cm-1": 534, "symmetry": "Ag", "relative_intensity": null, "raman_active": true, "kinetic_energy": "O 90%", "motion": "stretches Mo–O"}, {"frequency_cm-1": 541, "symmetry": "Bu (⊥ b)", "relative_intensity": 25, "raman_active": false, "kinetic_energy": "O 94%", "motion": "stretches Sb–O and Mo–O"}, {"frequency_cm-1": 552, "symmetry": "Bg", "relative_intensity": null, "raman_active": true, "kinetic_energy": "O 89%", "motion": "stretches Mo–O"}, {"frequency_cm-1": 598, "symmetry": "Bu (⊥ b)", "relative_intensity": 63, "raman_active": false, "kinetic_energy": "O 81%", "motion": "stretches Mo–O"}, {"frequency_cm-1": 627, "symmetry": "Au (∥ b)", "relative_intensity": 0, "raman_active": false, "kinetic_energy": "O 94%", "motion": "stretches Sb–O"}, {"frequency_cm-1": 634, "symmetry": "Ag", "relative_intensity": null, "raman_active": true, "kinetic_energy": "O 93%", "motion": "stretches Sb–O"}, {"frequency_cm-1": 652, "symmetry": "Ag", "relative_intensity": null, "raman_active": true, "kinetic_energy": "O 100%", "motion": "stretches Sb–O"}, {"frequency_cm-1": 653, "symmetry": "Au (∥ b)", "relative_intensity": 1, "raman_active": false, "kinetic_energy": "O 99%", "motion": "stretches Sb–O"}, {"frequency_cm-1": 659, "symmetry": "Bg", "relative_intensity": null, "raman_active": true, "kinetic_energy": "O 89%", "motion": "stretches Sb–O"}, {"frequency_cm-1": 666, "symmetry": "Bu (⊥ b)", "relative_intensity": 9, "raman_active": false, "kinetic_energy": "O 90%", "motion": "stretches Sb–O"}, {"frequency_cm-1": 704, "symmetry": "Ag", "relative_intensity": null, "raman_active": true, "kinetic_energy": "O 100%", "motion": "stretches Mo–O"}, {"frequency_cm-1": 706, "symmetry": "Au (∥ b)", "relative_intensity": 0, "raman_active": false, "kinetic_energy": "O 99%", "motion": "stretches Mo–O"}, {"frequency_cm-1": 710, "symmetry": "Bg", "relative_intensity": null, "raman_active": true, "kinetic_energy": "O 80%", "motion": "stretches Mo–O and Sb–O"}]}, "structure": {"cell": {"a": 5.164, "b": 9.353, "c": 9.93, "beta": 91.25}, "sites": [["Ca", "4a", 0, 0, 0], ["Mo", "4e", 0, 0.3372, 0.25], ["Sb", "4e", 0, 0.6599, 0.25], ["O", "8f", 0.1274, 0.4955, 0.1408], ["O", "8f", 0.1843, 0.1799, 0.141], ["O", "8f", 0.1903, 0.1902, 0.6434]], "relaxed_in": "r²SCAN+U (U = 2.7 eV on Mo)", "starting_structure": "a calculated one from the Alexandria database"}, "ground_state": {"method": "r²SCAN+U", "program": "dft", "energy_above_hull_meV_per_atom": 101, "magnetic_order": "antiferromagnetic"}, "notes_on_the_results": {"notes": ["The second strongest line, at 523 cm⁻¹, is 92% as strong as the strongest, so a small error could make them change places.", "The Born charges, as means over directions and each element's atoms, are 2.72 for Ca, 5.53 for Mo, 4.52 for Sb and −2.13 for O. A line's dipole needn't follow from the mean Born charges, since their principal values run from 3.59 to 6.65 for Mo, from 2.33 to 5.71 for Sb and from −3.79 to −1.04 for O.", "The remaining notes are on the crystal's structure and ground state.", "The crystal's relaxation began in space group P-31c with 18 atoms in the primitive cell, and didn't keep that symmetry."]}, "run_times": {"this_property": ["r²SCAN+U finite-difference Γ-point phonons with their ground state (36 atoms, 54 k-points, spin-polarised): 36 min on 16 vCPUs (Intel Xeon).", "r²SCAN+U single point with Berry-phase polarisation, 28 runs (36 atoms, 112 k-points, spin-polarised): 56 s to 7.5 min each on 16 vCPUs, summing to 87 min.", "HSE06 single point (36 atoms, 20 k-points, spin-polarised): 22 min on 16 vCPUs (Intel Xeon).", "HSE06 DFPT permittivity and Born charges with their ground state (36 atoms, 20 k-points, further k-points of its own for the field's response, spin-polarised): 25 min on 32 vCPUs (Intel Xeon).", "Together these used 52 vCPU-hours."]}}